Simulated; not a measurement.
{"formula": "Cd2P2Se6", "space_group": "C2/m", "property": "Bader charges", "method": {"name": "r²SCAN+rVV10, with Bader's analysis of the density", "program": "our DFT code", "known_error": "In our tests on over 100 crystals, our DFT code's and VASP's mean charges of an element differed by 0.01 e in the median, and by about 0.3 e at most, in perchlorates, where our DFT code's match a calculation with all the electrons."}, "notes": ["A Bader charge is not an oxidation state: in a salt it's usually smaller, and in an alloy it also counts how the atoms share the space.", "Our own script averages the atoms' charges, and gives any maximum of the density on a bond between two like atoms of a non-metal or metalloid to those atoms.", "The remaining notes are on the crystal's structure and ground state.", "The gap in r²SCAN+rVV10 is typically 20 to 30% too narrow, by our tests."], "values": {"mean_charges_e": {"Cd": 0.86, "P": 0.42, "Se": -0.43}, "mean_basin_volumes_Å3": {"Cd": 17.9, "P": 14.7, "Se": 31.1}}, "structure": {"cell": {"a": 6.514, "b": 11.284, "c": 7.176, "beta": 107.17}, "sites": [["Cd", "4g", 0, 0.1677, 0], ["P", "4i", 0.4472, 0, 0.835], ["Se", "4i", 0.26, 0, 0.256], ["Se", "8j", 0.244, 0.3392, 0.2596]], "relaxed_in": "r²SCAN+rVV10", "starting_structure": "a calculated one from the Alexandria database"}, "ground_state": {"method": "r²SCAN+rVV10", "program": "our DFT code", "energy_above_hull_meV_per_atom": 0, "magnetic_order": "none"}, "run_times": {"this_property": ["Our DFT code, r²SCAN+rVV10 single point with Bader charges (10 atoms, 160 k-points): 14 s on 16 vCPUs (Intel Xeon)."]}}